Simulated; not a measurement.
{"formula": "CuPd2F6", "space_group": "P4_2/mnm", "property": "lattice thermal conductivity", "of": {"temperature_K": 300}, "method": {"name": "harmonic phonons by finite displacements in r²SCAN", "program": "Our DFT code for the forces and phonopy 4.13 for the interpolation, with our own scripts for the force constants and sums", "known_error": "In our tests of r²SCAN, 11 of 136 crystals with a measured structure had an imaginary mode, and in 7 crystals whose lowest mode was at 20i to 73i cm⁻¹, VASP's lay within 9 cm⁻¹ of it."}, "notes": ["The remaining notes are on the crystal's structure and ground state.", "r²SCAN can choose the wrong magnetic order, or give one to a crystal that really has none."], "caution": "Some of these results are doubtful; see the notes after them.", "values": {"conductivity_W_per_m_K": null}, "structure": {"cell": {"a": 4.846, "c": 9.968}, "sites": [["Cu", "2a", 0, 0, 0], ["Pd", "4e", 0, 0, 0.3355], ["F", "4f", 0.2801, 0.2801, 0], ["F", "8j", 0.3096, 0.3096, 0.3368]], "relaxed_in": "r²SCAN", "starting_structure": "a calculated one from the Alexandria database"}, "ground_state": {"method": "r²SCAN", "program": "our DFT code", "energy_above_hull_meV_per_atom": 24, "magnetic_order": "antiferromagnetic"}, "notes_on_the_results": {"notes": ["No conductivity was calculated, since the Boltzmann equation needs every phonon to be real.", "There are imaginary modes at 4 of the 6 wavevectors that were calculated. The lowest calculated mode is 64i cm⁻¹ at Γ. It has 73% of its kinetic energy on F and 27% on Pd. F moves furthest. So the crystal would distort at 0 K, unless zero-point motion prevents it. Heat can make such a structure stable, which harmonic phonons can't show.", "The remaining notes are on the crystal's structure and ground state.", "Without a U, the gap in r²SCAN of a compound with moments on an open d shell can be several times too narrow."]}, "run_times": {"this_property": ["Our DFT code, r²SCAN single point, 42 runs (spin-polarised): from 23 s (18 atoms, 288 k-points) to 2.9 min (36 atoms, 144 k-points) on 16 vCPUs (AMD EPYC), summing to 79 min.", "Our DFT code, PBEsol+U single point, 5 runs (18 atoms, spin-polarised): from 12 s (32 k-points, light settings) to 26 s (192 k-points) on 4 vCPUs (AMD EPYC), summing to 90 s.", "Our DFT code, PBEsol+U search for the lowest filling of the orbitals, 2 runs (18 atoms, 18 k-points, spin-polarised, light settings): 10 to 82 s each on 4 vCPUs (AMD EPYC).", "Our DFT code, PBEsol+U relaxation (18 atoms, 75 k-points, spin-polarised, 5 steps): 13 s on 16 vCPUs (AMD EPYC).", "Our DFT code, PBEsol+U single point with band energies, 2 runs (18 atoms, 192 k-points, spin-polarised): 16 s (bands at 24 k-points) and 17 s (bands at 66 k-points) on 16 vCPUs (AMD EPYC).", "Our DFT code, PBEsol+U DFPT permittivity and Born charges with their ground state (18 atoms, 64 k-points, further k-points of its own for the field's response, spin-polarised): 1.8 min on 16 vCPUs (AMD EPYC).", "phonopy, phonon spectrum and thermal properties from given force constants (18 atoms): 4 s on 4 vCPUs (AMD EPYC).", "phonopy, phonon density of states from given force constants (18 atoms): 3 s on 4 vCPUs (AMD EPYC).", "Together these used 22 vCPU-hours."]}}